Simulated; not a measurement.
{"formula": "Ca3GeS4", "space_group": "Pmm2", "property": "second-order optical susceptibility", "method": {"name": "r²SCAN perturbation theory to third order, for the electrons at low frequency with the ions held", "program": "The DFT code, with our own scripts for the figures over directions", "known_error": "In our tests on CdTe, ZnGeP₂, GaAs and ZnO, whose gaps in r²SCAN are under 1.5 eV, the largest entries were 1.2, 1.2, 1.35 and 3.2 times those measured with infrared light (ZnO's by Zu et al., arXiv:2304.14532), and a smaller entry was far rougher."}, "notes": ["The response has local fields but no excitons, and keeps r²SCAN's own gap, which is about 1.4 eV on its k-mesh, though a mesh can miss the band edges.", "d is half of χ⁽²⁾, in Voigt's notation with x, y and z along a, b and c. Symmetry, and Kleinman's at low frequency, gives the entries that aren't listed, and all change sign in the inverted crystal.", "A powder's d is Kurtz and Perry's root mean square over orientations, which ignores phase matching. The largest d is a size, without its sign.", "The remaining notes are on the crystal's structure and ground state.", "The gap in r²SCAN is typically 20 to 30% too narrow, by our tests."], "structure": {"cell": {"a": 3.962, "b": 11.329, "c": 4.04}, "sites": [["Ca", "1a", 0, 0, 0], ["Ca", "2h", 0.5, 0.2525, 0.4954], ["Ge", "1b", 0, 0.5, 0.0275], ["S", "1c", 0.5, 0, 0.4998], ["S", "1d", 0.5, 0.5, 0.415], ["S", "2g", 0, 0.2529, 0.9978]], "relaxed_in": "r²SCAN", "starting_structure": "a calculated one from the Open Quantum Materials Database"}, "values": {"powder_d_pm_per_V": 102, "largest_d_with_pump_and_harmonic_polarised_alike_pm_per_V": 180, "light_polarised_for_that_d": "at θ = 53° from z and φ = 0° from x", "d_pm_per_V": {"d31": -149, "d33": -38.7, "d32": -4.92}, "refractive_indices_for_light_polarised": {"along a": 2.788, "along b": 2.437, "along c": 2.557}, "miller_ratio_pm_per_V": 0.536}, "ground_state": {"method": "r²SCAN", "program": "dft", "energy_above_hull_meV_per_atom": 61, "magnetic_order": "none"}, "notes_on_the_results": {"notes": ["Miller's ratio is the powder's d over the cube of the mean linear susceptibility. The run bounds its own numerical error at 0.10 pm/V in an entry of d."]}, "run_times": {"this_property": ["r²SCAN DFPT Raman tensors and χ⁽²⁾ with their ground state (8 atoms, 72 k-points, 1,440-point k-mesh for the density and further k-points of its own for the field's response): 8.8 min on 16 vCPUs (Intel Xeon)."]}}